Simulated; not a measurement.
{"material": "amorphous Al₂Zn₂O₅ on monolayer MoS₂", "family": "amorphous insulators on monolayer channels", "design": {"channel": "MoS2", "host": "Zn", "guest": "Al", "share": 0.5, "nitrogen": 0}, "what": "one periodic stack of amorphous Al₂Zn₂O₅ and monolayer MoS₂, with two interfaces", "formula": "Al32Mo12Zn32H8O84S24", "method": "A stack is periodic, with one perfect trigonal prismatic sheet of 12 formula units between the two faces of a film of the insulator. The film was melted and quenched alone by the learned potential PET-MAD, with every mass set to 25 u, and four hydrogens on each face, which extra anions balance (two H₂O in an oxide). Restraints kept it within 21 Å, the anions apart, and each hydrogen on an anion near its face. That potential, with D3's dispersion, laid the sheet on the film and set the stack's height. Then r²SCAN+rVV10 relaxed its atoms for up to about eight steps at Γ, and r²SCAN at one other k-point lined up the sheet and the film's middle by the potentials at their atoms. The insulator's edges are medians over 6 cells of the glass alone, which PET-MAD quenched and r²SCAN relaxed. They are from PBE0 with 1/ε∞ of exact exchange, in one snapshot of PET-MAD's zero-point and 300 K vibrations. The sheet is cut from the 2H crystal, as r²SCAN+rVV10 relaxes that. Its edges are the free sheet's in HSE06, each moved as spin–orbit coupling moves r²SCAN's. The code is our DFT code, but for the crystal, the spin–orbit shifts and the glass's ε∞, which are VASP's.", "check_against_measurements": {"summary": "This method failed its check, against 20 barriers for holes by photoemission on MoS₂ and WS₂ of one or more layers. A change of insulator was 1.31 eV off (root mean square), where 0.5 was allowed and predicting no change gives 1.28. The values were 1.0 eV off, and the worst, one each of TiO₂ and ZnO, 2.5 eV. Three changes of channel on silica were 0.95 eV off, against 0.57. Six conduction edges by internal photoemission were from 0.4 eV too low to 1.4 eV too high. These figures are from before hydrogen was tethered to the anions in the melt. The channel's gap, which the barrier for electrons subtracts, is unchecked, as are the density, the permittivity and the bonds.", "properties": {}}, "caveats": ["The barriers rest on the dipoles of the film's faces, which the potential and the assumed amount of hydrogen set, and the standard errors leave that out. The potential feels no long-range field, and nothing keeps a film unpolarised. So a stack's barriers are for the film's middle, between faces whose own can differ by 2 eV. An insulator that is grown on a sheet may meet it quite differently, and its screening of the sheet's gap isn't included.", "A stack has a gap if r²SCAN gives it over 0.3 eV at its one k-point. The others are averaged in, and the mean is unsound if they are the majority.", "By our own rule, a cell is partly crystallised if its cations' strongest Bragg peak is over half a perfect crystal's. Glassy ones have 0.15 to 0.4 of it, and some lie between.", "The hybrid's gaps of these glasses can miss those of real films by about 2 eV either way. Silica's is 9.9 eV against a measured 8.9 (Afanas'ev and Stesmans, 2000).", "The quick quench leaves defects in some films, such as molecules of water, or silicon with under four anions."], "against_photoemission": "This very pair wasn't compared. In the check's Al₂O₃ on monolayer MoS₂, the insulator's conduction edge over the channel's valence edge is 0.31 eV above one group's measured value, and the barrier for holes is 0.61 eV below one group's measured value. In the check's Al₂O₃ on multilayer MoS₂, the barrier for holes is within 0.1 eV of the median of 2 series of measurements (whose values span 0.0 eV). In the check's Al₀.₅₇Hf₀.₄₃O₁.₇₂ on multilayer MoS₂, the barrier for holes is 0.18 eV below one group's measured value. In the check's Al₀.₇₁Hf₀.₂₉O₁.₆₅ on multilayer MoS₂, the barrier for holes is 0.25 eV below one group's measured value. In the check's ZnO on multilayer MoS₂, the barrier for holes is 2.50 eV below one group's measured value. This design may miss by another amount.", "this_stack": {"electron_barrier_ev": 1.503, "hole_barrier_ev": 1.706, "r2scan_gap_at_one_k_point_ev": 1.817}, "mean_of_all_stacks": {"electron_barrier_ev": 1.487, "hole_barrier_ev": 1.724, "percent_with_a_gap": 100.0}, "partly_crystallised": false, "strongest_bragg_peak_of_the_cations": 0.181, "closest_pair_across_without_hydrogen": {"atoms": "S–O", "angstrom": 2.89}, "hydrogens_on_no_anion": 0, "oxygens_with_two_or_more_hydrogens": 1, "quench_ps": 15.3, "structure_from_learned_potential": {"lattice_angstrom": [[11.0, 0.0, 0.0], [-5.5, 9.526, 0.0], [0.0, 0.0, 26.694]], "sites_fractional": [["Mo", 0.1668, 0.6683, 0.0524], ["S", 0.8345, 0.3359, 0.9936], ["S", 0.833, 0.3354, 0.1104], ["Mo", 0.334, 0.0024, 0.0516], ["S", 0.0001, 0.6678, 0.994], ["S", 0.9987, 0.6696, 0.1099], ["Mo", 0.1657, 0.1683, 0.0514], ["S", 0.8318, 0.835, 0.9927], ["S", 0.8331, 0.8364, 0.1098], ["Mo", 0.334, 0.5035, 0.0524], ["S", 0.0004, 0.1702, 0.9932], ["S", 0.9998, 0.1679, 0.11], ["Mo", 0.5017, 0.8363, 0.0521], ["S", 0.1668, 0.5013, 0.9949], ["S", 0.1663, 0.502, 0.1108], ["Mo", 0.5012, 0.3355, 0.0519], ["S", 0.1668, 0.0021, 0.9931], ["S", 0.1639, 0.9997, 0.1088], ["Mo", 0.667, 0.6696, 0.0519], ["S", 0.3344, 0.3367, 0.9941], ["S", 0.3335, 0.3358, 0.1095], ["Mo", 0.8335, 0.0023, 0.0513], ["S", 0.5001, 0.6693, 0.9941], ["S", 0.5016, 0.6706, 0.1105], ["Mo", 0.6679, 0.1693, 0.0516], ["S", 0.3345, 0.8357, 0.9944], ["S", 0.3341, 0.8368, 0.1103], ["Mo", 0.8329, 0.5011, 0.0521], ["S", 0.5008, 0.1695, 0.9932], ["S", 0.5012, 0.1685, 0.1099], ["Mo", 0.9977, 0.8347, 0.0511], ["S", 0.6672, 0.5027, 0.9939], ["S", 0.667, 0.5029, 0.1102], ["Mo", 0.9995, 0.3351, 0.0524], ["S", 0.6668, 0.0024, 0.9934], ["S", 0.669, 0.0036, 0.1095], ["Al", 0.4122, 0.2341, 0.5948], ["O", 0.2653, 0.4407, 0.3972], ["Zn", 0.1247, 0.2309, 0.5764], ["O", 0.9254, 0.8398, 0.3314], ["O", 0.7756, 0.7135, 0.6751], ["Al", 0.18, 0.232, 0.7993], ["O", 0.7271, 0.5039, 0.7837], ["O", 0.8891, 0.602, 0.4052], ["O", 0.1356, 0.6512, 0.2175], ["Zn", 0.6849, 0.5683, 0.724], ["O", 0.3294, 0.4974, 0.9032], ["Al", 0.9609, 0.168, 0.4069], ["O", 0.2031, 0.0753, 0.296], ["Al", 0.3739, 0.9307, 0.5871], ["O", 0.3696, 0.3679, 0.2942], ["O", 0.9875, 0.1734, 0.6385], ["O", 0.7802, 0.0998, 0.5568], ["Zn", 0.498, 0.3006, 0.8343], ["Zn", 0.9497, 0.3261, 0.6715], ["Zn", 0.5436, 0.5423, 0.2974], ["Al", 0.0502, 0.4178, 0.4916], ["O", 0.0987, 0.9784, 0.6608], ["Zn", 0.8782, 0.0011, 0.5224], ["Zn", 0.8857, 0.3222, 0.5744], ["Zn", 0.8619, 0.9017, 0.3886], ["Al", 0.3299, 0.8595, 0.698], ["O", 0.492, 0.3521, 0.5433], ["Zn", 0.9882, 0.8783, 0.8218], ["O", 0.7874, 0.9954, 0.8661], ["O", 0.9761, 0.7158, 0.5925], ["Zn", 0.2108, 0.3519, 0.3298], ["O", 0.802, 0.243, 0.2571], ["Al", 0.8055, 0.0588, 0.6203], ["O", 0.2984, 0.1454, 0.2015], ["O", 0.5558, 0.9709, 0.2245], ["O", 0.394, 0.747, 0.3202], ["O", 0.6257, 0.1557, 0.4867], ["O", 0.9852, 0.3293, 0.4334], ["Zn", 0.3966, 0.7278, 0.7936], ["Al", 0.0782, 0.431, 0.786], ["O", 0.8916, 0.6182, 0.8793], ["Zn", 0.4776, 0.1992, 0.5], ["Al", 0.3788, 0.2115, 0.301], ["O", 0.2001, 0.6803, 0.3995], ["Zn", 0.8242, 0.3979, 0.7809], ["Zn", 0.9371, 0.6538, 0.5248], ["O", 0.5994, 0.0774, 0.7332], ["O", 0.9264, 0.0383, 0.2415], ["O", 0.5403, 0.913, 0.8208], ["O", 0.8802, 0.5719, 0.2699], ["O", 0.2286, 0.5532, 0.4888], ["O", 0.4613, 0.7297, 0.4235], ["Al", 0.2598, 0.9892, 0.8041], ["Zn", 0.8434, 0.6258, 0.3351], ["O", 0.1798, 0.9296, 0.3853], ["O", 0.1906, 0.265, 0.7349], ["O", 0.2676, 0.9443, 0.7409], ["O", 0.6771, 0.9063, 0.6581], ["Zn", 0.5902, 0.1685, 0.6679], ["O", 0.3562, 0.3576, 0.8164], ["O", 0.9167, 0.4595, 0.507], ["O", 0.6324, 0.0301, 0.3144], ["Zn", 0.0785, 0.745, 0.4218], ["Zn", 0.8357, 0.8544, 0.7256], ["Al", 0.1027, 0.8689, 0.7064], ["O", 0.0391, 0.3065, 0.538], ["O", 0.977, 0.8263, 0.7517], ["Al", 0.0697, 0.6598, 0.8575], ["Zn", 0.2177, 0.6635, 0.2885], ["O", 0.4965, 0.5865, 0.4872], ["O", 0.3045, 0.096, 0.4617], ["O", 0.0056, 0.5169, 0.8187], ["Zn", 0.3437, 0.4588, 0.7423], ["O", 0.0549, 0.8233, 0.4828], ["Zn", 0.9178, 0.4249, 0.279], ["O", 0.7794, 0.0403, 0.3984], ["Al", 0.4403, 0.5102, 0.8565], ["Zn", 0.1002, 0.0424, 0.2308], ["Zn", 0.8334, 0.8391, 0.2561], ["Zn", 0.7718, 0.3318, 0.4552], ["Zn", 0.0144, 0.9058, 0.5953], ["O", 0.0964, 0.4692, 0.31], ["O", 0.0028, 0.475, 0.6218], ["O", 0.2879, 0.2808, 0.6177], ["O", 0.7281, 0.2265, 0.8233], ["Al", 0.7429, 0.5959, 0.8409], ["Al", 0.0263, 0.7146, 0.2419], ["O", 0.4383, 0.1119, 0.8181], ["Zn", 0.3184, 0.7079, 0.5304], ["Zn", 0.1055, 0.4823, 0.3828], ["O", 0.7242, 0.9092, 0.76], ["Al", 0.5774, 0.0792, 0.7992], ["O", 0.0741, 0.0494, 0.5379], ["Zn", 0.8679, 0.1836, 0.8411], ["O", 0.2539, 0.544, 0.7764], ["Al", 0.6037, 0.3405, 0.3783], ["O", 0.1388, 0.79, 0.294], ["O", 0.4593, 0.9732, 0.3969], ["O", 0.5791, 0.6105, 0.5941], ["O", 0.6458, 0.4817, 0.3393], ["O", 0.0575, 0.28, 0.8212], ["Al", 0.3754, 0.7876, 0.3817], ["O", 0.6925, 0.9064, 0.49], ["Al", 0.6712, 0.8475, 0.8242], ["Al", 0.6473, 0.0759, 0.3772], ["O", 0.5835, 0.477, 0.8702], ["O", 0.5264, 0.6703, 0.8244], ["Al", 0.1199, 0.0062, 0.4777], ["Al", 0.0799, 0.6564, 0.6209], ["Zn", 0.8999, 0.1524, 0.2865], ["Al", 0.7007, 0.7644, 0.6274], ["O", 0.4723, 0.8968, 0.5418], ["Al", 0.6109, 0.7546, 0.4559], ["O", 0.7922, 0.7739, 0.8356], ["Zn", 0.1436, 0.1677, 0.6739], ["O", 0.4298, 0.2033, 0.365], ["O", 0.2386, 0.7503, 0.586], ["O", 0.148, 0.7474, 0.6794], ["O", 0.7048, 0.2561, 0.3833], ["Al", 0.3511, 0.552, 0.4456], ["O", 0.0221, 0.2012, 0.345], ["Al", 0.1116, 0.9126, 0.3255], ["O", 0.6271, 0.4033, 0.4404], ["O", 0.9874, 0.8364, 0.2183], ["Al", 0.6352, 0.0184, 0.5159], ["O", 0.9497, 0.3657, 0.7391], ["O", 0.0067, 0.0504, 0.4395], ["O", 0.1549, 0.0682, 0.8154], ["Zn", 0.4791, 0.4507, 0.6441], ["Al", 0.3481, 0.0518, 0.4036], ["Al", 0.6088, 0.9246, 0.7164], ["O", 0.429, 0.9705, 0.6492], ["O", 0.5291, 0.2953, 0.6456], ["Al", 0.5798, 0.5345, 0.5346], ["O", 0.1453, 0.8337, 0.8368], ["Al", 0.7477, 0.5877, 0.4408], ["O", 0.7219, 0.7255, 0.4184], ["O", 0.4305, 0.7934, 0.7227], ["O", 0.5058, 0.5373, 0.7062], ["O", 0.7476, 0.6133, 0.5069], ["O", 0.4979, 0.1855, 0.2647], ["Zn", 0.5598, 0.8439, 0.2795], ["O", 0.3674, 0.0764, 0.5661], ["O", 0.64, 0.726, 0.2724], ["O", 0.7639, 0.1956, 0.6402], ["Al", 0.6194, 0.1265, 0.2628], ["O", 0.8302, 0.904, 0.5916], ["O", 0.1916, 0.6509, 0.8957], ["H", 0.5881, 0.9689, 0.1912], ["H", 0.3824, 0.1521, 0.2197], ["H", 0.1282, 0.5946, 0.1891], ["H", 0.3308, 0.229, 0.1813], ["H", 0.8358, 0.9757, 0.8921], ["H", 0.2551, 0.733, 0.9145], ["H", 0.2757, 0.5453, 0.9], ["H", 0.8806, 0.6274, 0.9149]]}, "structure_after_r2scan": {"lattice_angstrom": [[11.0, 0.0, 0.0], [-5.5, 9.526, 0.0], [0.0, 0.0, 26.694]], "sites_fractional": [["Mo", 0.1753, 0.6809, 0.0531], ["S", 0.8417, 0.3475, 0.9942], ["S", 0.8415, 0.3473, 0.1117], ["Mo", 0.3417, 0.0145, 0.0528], ["S", 0.0086, 0.6805, 0.9949], ["S", 0.0076, 0.6815, 0.1111], ["Mo", 0.1755, 0.1813, 0.0524], ["S", 0.8411, 0.8474, 0.9935], ["S", 0.8417, 0.8481, 0.1112], ["Mo", 0.3424, 0.5151, 0.0525], ["S", 0.009, 0.1818, 0.9938], ["S", 0.0088, 0.1803, 0.1113], ["Mo", 0.5089, 0.8476, 0.0528], ["S", 0.1745, 0.5138, 0.995], ["S", 0.1751, 0.5137, 0.1113], ["Mo", 0.5086, 0.3477, 0.0529], ["S", 0.1753, 0.0145, 0.9938], ["S", 0.1726, 0.0123, 0.1103], ["Mo", 0.6751, 0.6815, 0.0527], ["S", 0.3428, 0.3483, 0.9941], ["S", 0.3419, 0.3493, 0.1106], ["Mo", 0.8426, 0.0144, 0.0523], ["S", 0.5084, 0.6812, 0.9939], ["S", 0.509, 0.6814, 0.1114], ["Mo", 0.6751, 0.1813, 0.0528], ["S", 0.3424, 0.8481, 0.9949], ["S", 0.3421, 0.8479, 0.1115], ["Mo", 0.8412, 0.5136, 0.0531], ["S", 0.5083, 0.1812, 0.9942], ["S", 0.5084, 0.1809, 0.1114], ["Mo", 0.0073, 0.8476, 0.0523], ["S", 0.6755, 0.5145, 0.9944], ["S", 0.675, 0.5148, 0.1115], ["Mo", 0.008, 0.3471, 0.053], ["S", 0.6751, 0.0146, 0.9941], ["S", 0.6767, 0.0146, 0.1106], ["Al", 0.4043, 0.2324, 0.5945], ["O", 0.2611, 0.4332, 0.3968], ["Zn", 0.1165, 0.2236, 0.5766], ["O", 0.9212, 0.8348, 0.3315], ["O", 0.7619, 0.7122, 0.6735], ["Al", 0.182, 0.2321, 0.7977], ["O", 0.718, 0.4885, 0.793], ["O", 0.8848, 0.5962, 0.4054], ["O", 0.135, 0.6495, 0.2175], ["Zn", 0.7228, 0.6082, 0.7362], ["O", 0.3203, 0.4917, 0.9024], ["Al", 0.958, 0.1641, 0.4073], ["O", 0.199, 0.0704, 0.2959], ["Al", 0.3681, 0.9285, 0.5856], ["O", 0.3646, 0.3604, 0.2916], ["O", 0.9777, 0.1651, 0.64], ["O", 0.7765, 0.0982, 0.5546], ["Zn", 0.5188, 0.3222, 0.8215], ["Zn", 0.9448, 0.322, 0.6711], ["Zn", 0.5386, 0.5365, 0.2968], ["Al", 0.0469, 0.4143, 0.4918], ["O", 0.0483, 0.9542, 0.6734], ["Zn", 0.8739, 0.9976, 0.5203], ["Zn", 0.8789, 0.3189, 0.5734], ["Zn", 0.8588, 0.897, 0.3891], ["Al", 0.3251, 0.8549, 0.6971], ["O", 0.483, 0.3491, 0.5427], ["Zn", 0.9834, 0.8672, 0.8171], ["O", 0.787, 0.9912, 0.8636], ["O", 0.9718, 0.7142, 0.5937], ["Zn", 0.2073, 0.3438, 0.3296], ["O", 0.7977, 0.2392, 0.2565], ["Al", 0.7989, 0.0576, 0.6186], ["O", 0.293, 0.1705, 0.2012], ["O", 0.5552, 0.9681, 0.2236], ["O", 0.3917, 0.7444, 0.3192], ["O", 0.621, 0.1531, 0.4849], ["O", 0.9814, 0.3255, 0.4333], ["Zn", 0.3979, 0.7244, 0.7925], ["Al", 0.083, 0.431, 0.784], ["O", 0.9014, 0.6183, 0.8821], ["Zn", 0.4742, 0.1983, 0.4998], ["Al", 0.3754, 0.2045, 0.3015], ["O", 0.196, 0.6749, 0.3977], ["Zn", 0.8299, 0.3999, 0.7833], ["Zn", 0.9333, 0.6517, 0.5254], ["O", 0.6038, 0.0762, 0.7313], ["O", 0.9189, 0.0331, 0.242], ["O", 0.5464, 0.9129, 0.8161], ["O", 0.8773, 0.5674, 0.2697], ["O", 0.2244, 0.5505, 0.4875], ["O", 0.4569, 0.7239, 0.4221], ["Al", 0.2614, 0.9929, 0.8025], ["Zn", 0.8388, 0.6205, 0.3351], ["O", 0.1765, 0.9246, 0.3851], ["O", 0.192, 0.2696, 0.7339], ["O", 0.2536, 0.931, 0.7404], ["O", 0.6693, 0.9064, 0.6561], ["Zn", 0.5862, 0.1615, 0.6665], ["O", 0.3567, 0.3546, 0.817], ["O", 0.9132, 0.4557, 0.5072], ["O", 0.6324, 0.0268, 0.3144], ["Zn", 0.0753, 0.7395, 0.4217], ["Zn", 0.8661, 0.8867, 0.7123], ["Al", 0.0828, 0.84, 0.7102], ["O", 0.0372, 0.3037, 0.5381], ["O", 0.9413, 0.771, 0.7515], ["Al", 0.0783, 0.6644, 0.857], ["Zn", 0.2127, 0.6587, 0.2893], ["O", 0.4918, 0.5834, 0.487], ["O", 0.3, 0.0914, 0.4617], ["O", 0.0162, 0.5204, 0.8187], ["Zn", 0.3555, 0.46, 0.7412], ["O", 0.0517, 0.8177, 0.4828], ["Zn", 0.9153, 0.4203, 0.279], ["O", 0.7768, 0.0367, 0.3985], ["Al", 0.4389, 0.5064, 0.858], ["Zn", 0.0933, 0.038, 0.2316], ["Zn", 0.8296, 0.8335, 0.2567], ["Zn", 0.7702, 0.3294, 0.4545], ["Zn", 0.0019, 0.9004, 0.5975], ["O", 0.0939, 0.4626, 0.3093], ["O", 0.999, 0.4709, 0.6208], ["O", 0.2683, 0.2531, 0.6183], ["O", 0.7302, 0.2233, 0.8224], ["Al", 0.7438, 0.592, 0.8488], ["Al", 0.0232, 0.7105, 0.2419], ["O", 0.4413, 0.1183, 0.8124], ["Zn", 0.3155, 0.7073, 0.5281], ["Zn", 0.101, 0.4758, 0.3821], ["O", 0.7315, 0.8985, 0.7561], ["Al", 0.5789, 0.0804, 0.7971], ["O", 0.0668, 0.0394, 0.5389], ["Zn", 0.8692, 0.1776, 0.8368], ["O", 0.2585, 0.542, 0.7727], ["Al", 0.6003, 0.3363, 0.3779], ["O", 0.1352, 0.7864, 0.2939], ["O", 0.4557, 0.9688, 0.3965], ["O", 0.5769, 0.6058, 0.5948], ["O", 0.6406, 0.4766, 0.3387], ["O", 0.0596, 0.28, 0.8197], ["Al", 0.3717, 0.7831, 0.3808], ["O", 0.6863, 0.9021, 0.4893], ["Al", 0.6747, 0.8423, 0.8214], ["Al", 0.6446, 0.0722, 0.3773], ["O", 0.5808, 0.4775, 0.8751], ["O", 0.5248, 0.6679, 0.8256], ["Al", 0.1165, 0.0007, 0.4789], ["Al", 0.0768, 0.6515, 0.6191], ["Zn", 0.8911, 0.1454, 0.288], ["Al", 0.6922, 0.7659, 0.6258], ["O", 0.468, 0.8947, 0.5408], ["Al", 0.6059, 0.7502, 0.4554], ["O", 0.7923, 0.768, 0.8379], ["Zn", 0.1392, 0.164, 0.6747], ["O", 0.4256, 0.1988, 0.3653], ["O", 0.2328, 0.7479, 0.5834], ["O", 0.1435, 0.7396, 0.678], ["O", 0.7018, 0.2525, 0.3823], ["Al", 0.3466, 0.5468, 0.4449], ["O", 0.0184, 0.1951, 0.3452], ["Al", 0.1074, 0.9079, 0.3257], ["O", 0.6232, 0.3988, 0.44], ["O", 0.9852, 0.8333, 0.2179], ["Al", 0.6306, 0.0162, 0.5144], ["O", 0.9496, 0.3666, 0.7388], ["O", 0.0017, 0.0457, 0.4407], ["O", 0.1448, 0.0602, 0.8084], ["Zn", 0.5486, 0.4718, 0.6509], ["Al", 0.3442, 0.047, 0.4039], ["Al", 0.6101, 0.9207, 0.717], ["O", 0.4183, 0.9677, 0.6482], ["O", 0.5326, 0.2918, 0.6418], ["Al", 0.5736, 0.5309, 0.5346], ["O", 0.1476, 0.8371, 0.8358], ["Al", 0.7437, 0.5829, 0.4412], ["O", 0.7183, 0.7209, 0.4186], ["O", 0.4297, 0.7923, 0.7212], ["O", 0.5283, 0.5066, 0.718], ["O", 0.7425, 0.6073, 0.5072], ["O", 0.4923, 0.1786, 0.2646], ["Zn", 0.5586, 0.8407, 0.2791], ["O", 0.3651, 0.0758, 0.5648], ["O", 0.6353, 0.7197, 0.2713], ["O", 0.7605, 0.1966, 0.6373], ["Al", 0.6154, 0.122, 0.263], ["O", 0.823, 0.9025, 0.59], ["O", 0.2061, 0.6687, 0.896], ["H", 0.6048, 0.9736, 0.1932], ["H", 0.3688, 0.1552, 0.2153], ["H", 0.128, 0.5911, 0.1897], ["H", 0.3232, 0.2676, 0.2099], ["H", 0.8466, 0.9724, 0.8848], ["H", 0.2734, 0.7591, 0.9091], ["H", 0.2746, 0.5475, 0.8999], ["H", 0.9021, 0.6366, 0.9176]]}, "definitions": "The barrier for holes is the channel's valence edge less the insulator's, and that for electrons is the insulator's conduction edge less the channel's. By our own rule, the glass's valence edge passes over one filled level for every 20 anions, which in oxides usually puts it 0.2 to 0.7 eV under the highest, and with nitrogen can put it further. Its conduction edge passes over up to as many empty levels that are spread over fewer than ten atoms.", "run_times": ["r²SCAN and HSE06 on the channel in our DFT code, 2 runs (3 to 12 atoms): 8 to 30 s each on 16 vCPUs (AMD EPYC, Intel Xeon).", "melt, quench and vibrations of the glass with PET-MAD, 6 runs (135 atoms): 1,698 to 4,208 s each on 4 vCPUs (AMD EPYC, Intel Xeon).", "r²SCAN relaxation of the glass in our DFT code, 6 runs (135 atoms): 118 to 865 s each on 16 vCPUs (AMD EPYC, Intel Xeon).", "levels of the glass in our DFT code, once with HSE06 and twice with dielectric-dependent PBE0, 6 runs (135 atoms): 339 to 530 s each on 16 vCPUs (AMD EPYC).", "melt and quench of the film with PET-MAD, 16 runs (156 atoms): 2,722 to 3,542 s each on 4 vCPUs (AMD EPYC).", "relaxation of the sheet on the film with PET-MAD and D3, 16 runs (192 atoms): 444 to 958 s each on 4 vCPUs (AMD EPYC).", "r²SCAN+rVV10 relaxation of the stack in our DFT code, 16 runs (192 atoms): 67 to 152 s each on 16 vCPUs (AMD EPYC, Intel Xeon)."]}